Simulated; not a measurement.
{"formula": "NiSiO3", "space_group": "C2/c", "property": "relaxed structure and formation energy", "method": {"name": "r²SCAN+U (U = 2.4 eV on Ni)", "program": "dft", "known_error": "On oxides and halides with a U in our tests, it missed measured formation enthalpies by 0.03 eV per atom and volumes by 1% on average. Its competing phases and elements may have used one too. Put on one zero, their energies agreed within 0.13 meV per atom in nine of ten, but about one magnetic run in fifty ended in another state."}, "notes": ["A learned potential took the relaxation's first steps, and DFT finished it. No distortion of lower symmetry was looked for, except any that an order of spins or orbitals brings, so the crystal may be unstable against one.", "The hull is built from a list of measured and predicted phases of these elements, in the same method. Most of those were relaxed by a learned potential and then loosely by DFT, which in a few left the potential's cell as it was.", "The energies of the metals with a U, and of O₂, F₂ and Cl₂, each have a shift that is fitted to measured formation enthalpies.", "A label such as Ni1 counts that element's sites, in the structure's order.", "The formation energy is relative to Ni's fitted energy, diamond Si and O₂'s fitted energy.", "Its gap is called direct or indirect in the zone of the magnetic cell, which is twice as large as the crystal's primitive cell and folds its bands.", "In our tests on oxides of divalent Mn or Ni, the gap in r²SCAN with a U was mostly too narrow, by up to 1.8 eV.", "r²SCAN+U can choose the wrong magnetic order, or give one to a crystal that really has none."], "values": {"formation_energy_eV_per_atom": -2.349, "energy_above_hull_meV_per_atom": 22, "band_gap_eV": 3.64, "gap_is_direct": false, "least_direct_gap_eV": 3.66, "density_g_per_cm3": 4.17, "volume_Å3_per_atom": 10.73, "magnetic_order": "antiferromagnetic", "kind_of_order_is_decided_in_this_method": true, "net_moment_μB_per_formula_unit": 0.0, "dimensions_of_bonding": 3, "is_polar": false, "nearest_neighbours_Å": {"Si–O": 1.6, "Ni–O": 2.02}, "neighbours": {"Ni1": "6 O (2 at 2.03, 2 at 2.06 and 2 at 2.16 Å) [NiO₆ octahedron, angles 82 to 97°]", "Ni2": "6 O (4 at 2.02 and 2 at 2.39 Å)", "Si": "4 O at 1.60 to 1.65 Å [SiO₄ tetrahedron, angles 101 to 118°]", "O1": "1 Si at 1.63 Å and 3 Ni (1 at 2.02, 1 at 2.06 and 1 at 2.16 Å)", "O2": "1 Si at 1.60 Å and 2 Ni at 2.02 and 2.03 Å", "O3": "2 Si at 1.64 and 1.65 Å (139° apart) and 1 Ni at 2.39 Å"}, "shortest_distances_of_other_pairs_Å": {"Ni–Si": 2.83, "Ni–Ni": 3.0, "Si–Si": 3.08}, "lowest_mixture_of_other_formulas": [{"formula": "Ni2SiO4", "space_group": "Pnma", "share_of_atoms": 0.7, "formation_energy_eV_per_atom": -2.049, "structure_is_from": "the Materials Project"}, {"formula": "SiO2", "space_group": "P3_221", "share_of_atoms": 0.3, "formation_energy_eV_per_atom": -3.12, "structure_is_from": "the Materials Project"}], "energy_above_that_mixture_meV_per_atom": 22}, "structure": {"cell": {"a": 10.001, "b": 8.779, "c": 5.296, "beta": 112.58}, "sites": [["Ni", "4e", 0, 0.0949, 0.25], ["Ni", "4e", 0, 0.7449, 0.25], ["Si", "8f", 0.2063, 0.4099, 0.2017], ["O", "8f", 0.1177, 0.0913, 0.6648], ["O", "8f", 0.123, 0.2506, 0.1537], ["O", "8f", 0.1512, 0.475, 0.8856]], "relaxed_in": "r²SCAN+U (U = 2.4 eV on Ni)", "before_relaxation": {"source": "a calculated one from the Open Quantum Materials Database", "space_group": "C2/c", "cell": {"a": 9.995, "b": 8.668, "c": 5.273, "beta": 112.45}, "sites": [["Ni", "4e", 0, 0.093, 0.25], ["Ni", "4e", 0, 0.7413, 0.25], ["Si", "8f", 0.2067, 0.4084, 0.2011], ["O", "8f", 0.1169, 0.0922, 0.6642], ["O", "8f", 0.1233, 0.2466, 0.156], ["O", "8f", 0.1487, 0.471, 0.8791]]}}, "notes_on_the_results": {"notes": ["Through its 6 O, Ni1 shares edges with 5 Ni, and corners with 6 Si. Through its 6 O, Ni2 shares edges with 3 Ni and 2 Si, and corners with 4 Si. Through its 4 O, Si shares an edge with 1 Ni, and corners with 5 Ni and 2 Si (Si–O–Si 139°).", "Another structure of this formula, one built by analogy with a form of FeSiO₃, in space group C2/c too, lies 3 meV per atom below the crystal, which counts as a tie, and has nearly the same volume.", "Occupations of the d shells' natural orbitals, out of 1 for each spin, with U = 2.4 eV on Ni: Ni1, majority 1.00 × 5 and minority 1.00 × 3, 0.13, 0.12; Ni2, majority 1.00 × 4, 0.99 and minority 1.00 × 3, 0.16, 0.10."]}, "run_times": {"relaxation_and_ground_state": ["The learned potential PET-OMat, first guess at the structure, which DFT may not use (20 atoms): 8 s on 4 vCPUs (Intel Xeon).", "r²SCAN+U single point, 13 runs: from 10 s (20 atoms, 45 k-points, light settings) to 2.0 min (40 atoms, 112 k-points, spin-polarised) on 4 vCPUs, summing to 6.2 min.", "r²SCAN+U single point, 18 runs (spin-polarised, light settings): from 7 s (20 atoms, 64 k-points) to 17 s (40 atoms, 32 k-points) on 16 vCPUs, summing to 3.4 min.", "r²SCAN+U relaxation (20 atoms, 45 k-points, spin-polarised, 6 steps): 30 s on 4 vCPUs (Intel Xeon 6975P-C).", "r²SCAN+U single point with band energies (40 atoms, 112 k-points, bands at 46 k-points, spin-polarised): 40 s on 16 vCPUs (AMD EPYC).", "r²SCAN+U single point with band energies (40 atoms, 112 k-points, bands at 10 k-points, spin-polarised): 78 s on 4 vCPUs (AMD EPYC 9R45).", "Together these used 97 vCPU-minutes."]}}